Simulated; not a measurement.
{"formula": "SrFeSn3", "space_group": "I4mm", "property": "magnetic ground state among collinear orders", "method": {"name": "r²SCAN", "program": "dft", "known_error": "On metals of V to Ni other than oxides and halides in our tests, it told rightly whether a magnet has a net moment or is an antiferromagnet in 82 of 96, made strong magnets' net moments 14% too large on average, and gave moments to 13 of 22 that have no magnetic order. Its competing phases and elements may have used any of our builds. Put on one zero, their energies agreed within 0.13 meV per atom in nine of ten, but about one magnetic run in fifty ended in another state."}, "notes": ["The moments are spins alone, and a site's is that within a sphere whose radius is about 0.4 of its atom's shortest bond.", "A label such as Sn1 counts that element's sites, in the structure's order.", "The values with spin–orbit coupling rest on a further run, with no atom moved and the spins started along c. All the others leave it out.", "Moments that are too large can reverse the polarisation's sign, as they do in iron.", "r²SCAN puts the magnetic metals Cr, Fe and Co too low in energy beside many of their compounds, so one that has been made can seem unstable, most of all where that element is among its competing phases. r²SCAN puts grey tin, the reference for Sn, about 0.1 eV per atom too far below white tin, the metal (against the real difference in Mehl et al., arXiv:2010.07168). So a metal's formation energy can be about 0.1 eV too high for each Sn atom, as our fit to measured intermetallics also finds, with a wide scatter. That changes its energy above the hull only where elemental Sn is a competing phase.", "In our tests r²SCAN made most magnetic metals' net moments too large, a few by over half. A weak moment can be several times too large, and even a large one may not be real."], "caution": "Some of these results are doubtful; see the notes after them.", "structure": {"cell": {"a": 4.85, "c": 10.99}, "sites": [["Sr", "2a", 0, 0, 0], ["Fe", "2a", 0, 0, 0.3302], ["Sn", "2a", 0, 0, 0.5597], ["Sn", "4b", 0, 0.5, 0.2453]], "relaxed_in": "r²SCAN", "starting_structure": "a calculated one from the Alexandria database"}, "values": {"magnetic_order": "ferromagnetic", "kind_of_order_is_decided_in_this_method": true, "net_moment_μB_per_formula_unit": 1.91, "magnetisation_T": 0.17, "site_moments_μB": {"Sr": -0.05, "Fe": 2.4, "Sn1": -0.06, "Sn2": -0.04}, "spin_polarisation_at_fermi_level_percent": -40, "with_spin_orbit": {"sizes_of_spin_moments_μB": {"Fe": 2.41}, "net_spin_moment_μB_per_formula_unit": 1.94}, "without_it_on_the_same_k_points": {"sizes_of_spin_moments_μB": {"Fe": 2.41}, "net_spin_moment_μB_per_formula_unit": 1.94}, "list_of_orders": [{"order": "parallel spins", "energy_meV_per_magnetic_atom": 0}, {"order": "spins opposed in none of the Fe–Fe pairs at 4.85 Å and half at 6.48 Å", "energy_meV_per_magnetic_atom": 36}, {"order": "spins opposed in none of the Fe–Fe pairs at 4.85 Å and all at 6.48 Å", "energy_meV_per_magnetic_atom": 39}, {"order": "spins opposed in half of the Fe–Fe pairs at 4.85 Å and half at 6.48 Å", "energy_meV_per_magnetic_atom": 52}, {"order": "spins opposed in all of the Fe–Fe pairs at 4.85 Å and half at 6.48 Å", "energy_meV_per_magnetic_atom": 84}]}, "ground_state": {"method": "r²SCAN", "program": "dft", "energy_above_hull_meV_per_atom": 170}, "notes_on_the_results": {"notes": ["By their coarse meshes of k-points, the list's energies can be several meV off.", "The polarisation is averaged over about 0.1 eV, and is negative since it favours the minority spin.", "This is the lowest state found from six collinear starts. The list's distances and energies, per Fe, are from rougher runs with fewer k-points, on the structure relaxed from parallel spins. With the two compared states relaxed and with the full k-points, the best other state (spins opposed in none of the pairs at 4.85 Å and all at 6.48 Å) lies 7.3 meV per Fe higher. The list leaves out the state without moments, which lies at +563."]}}